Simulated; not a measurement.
{"material": "amorphous Hf₆₃Al₃₇ oxide", "family": "amorphous high-κ oxides", "design": {"base": "Hf", "second": "Al", "second_percent": 37, "third": null, "third_percent": 0, "fourth": null, "fourth_percent": 0, "nitrogen": 0}, "nominal_atomic_percent": {"Al": 13.14, "Hf": 22.38, "O": 64.48}, "method": "The learned potential PET-MAD-S 1.6 cooled 6 melts of about 101 atoms (starting temperature 3900 to 4400 K) at 86 to 96 K/ps, with its pressure corrected to DFT's, to 45% of their starting temperature, and then to 300 K in a few ps. r²SCAN+rVV10 then relaxed each glass's atoms and volume at 0 K. Springs kept the hot anions from pairing. So fast a quench leaves more disorder than a real glass has, and the composition may really crystallise or unmix. VASP then calculated the cells in r²SCAN+rVV10 at one k-point, without spin. A cell counts as relaxed if no force is over 0.15 eV/Å. A learned potential proposes how the ions follow a strain or a field, and directions in which it slides are pinned. That can leave one cell's modulus a fifth too high. The moduli are Voigt's averages, an upper bound. Neighbours are counted within 1.32 times the cation's usual distance to its three nearest anions, and their means are over the cations. The mean bond length averages each kind of bond's median. The formation energy is from the elements' crystals and molecules, whose runs had their own cutoff and k-meshes, with no correction. The electrons' responses are plain r²SCAN's. The spectrum is of independent electrons on a finer mesh, with the empty bands raised by HSE06's shift. Tauc's line is fitted where α is 30,000 to 200,000 per cm, and no gap is given where it ends well below the cells' lowest transitions. The index is at 633 nm, from ε∞ in a finite field, with that spectrum's dispersion.", "check_against_measurements": {"summary": "Against measurements on dense films and bulk glasses of oxides and oxynitrides, this method's mean error, and its root-mean-square error in a change, were: density 1% low and 5% (45 cases); Young's modulus 18% low and 21% (29 cases); index 1% high and 3% (34 cases); dielectric constant κ 3% low and 37% (76 cases); Tauc gap 13% low and 23% (31 cases, and 1 with no value). Over amorphous materials of all sorts, they were 1% high and 2% for 50 bond lengths, and 1% high and 13% for 53 coordination numbers. No formation energy or thermal conductivity was compared.", "properties": {"density": {"bar": "met", "least_change_taken_as_resolved": "12%"}, "Young's modulus": {"bar": "missed, with an error in a change of 21% (23% among films), against a bar of 11% and 64% for predicting no change", "least_change_taken_as_resolved": "26%"}, "refractive index": {"bar": "missed, with an error in a change of 4.1% among films, against a bar of 3.5% and 19% for predicting no change", "least_change_taken_as_resolved": "7%"}, "dielectric constant κ": {"bar": "missed, with an error in a change of 37% (45% among films), against a bar of 15% and 90% for predicting no change", "least_change_taken_as_resolved": "57%"}, "Tauc gap": {"bar": "missed, with an error in a change of 23%, against a bar of 9% and 39% for predicting no change", "least_change_taken_as_resolved": "26%"}, "mean bond length": {"bar": "missed, with an error in a change of 2.7% among films, against a bar of 2% and 22% for predicting no change", "least_change_taken_as_resolved": "4%"}, "mean coordination number": {"bar": "missed, with an error in a change of 13% (15% among films), against a bar of 10% and 69% for predicting no change", "least_change_taken_as_resolved": "17%"}}}, "density_g_per_cm3": {"mean": 7.641, "standard_error": 0.046, "cells": 6}, "youngs_modulus_gpa": {"mean": 154.238, "standard_error": 3.714, "cells": 6}, "refractive_index": {"mean": 1.968, "standard_error": 0.008, "cells": 4}, "static_dielectric_constant": {"mean": 15.632, "standard_error": 0.825, "cells": 4}, "tauc_gap_ev": {"mean": 5.671, "standard_error": 0.047, "cells": 4}, "mean_coordination": {"mean": 5.693, "standard_error": 0.026, "cells": 6}, "mean_bond_length_angstrom": {"mean": 2.018, "standard_error": 0.002, "cells": 6}, "formation_energy_ev_per_atom": {"mean": -3.556, "standard_error": 0.004, "cells": 6}, "reuss_lower_bound_on_youngs_modulus_gpa": 141.58, "neighbours": {"Al": {"O": {"number": 4.688, "median_distance_angstrom": 1.816}}, "Hf": {"O": {"number": 6.289, "median_distance_angstrom": 2.107}}, "O": {"Al": {"number": 0.962, "median_distance_angstrom": 1.816}, "Hf": {"number": 2.177, "median_distance_angstrom": 2.107}}}, "spectrum": {"note": "Near and below the gap it includes the defect states that so fast a quench leaves.", "photon_energy_ev": [4.7, 5.2, 5.7, 6.2, 6.7, 7.2, 7.7, 8.2, 8.7], "epsilon_2": [0.0, 0.002, 0.046, 0.327, 1.119, 2.287, 3.408, 4.074, 4.416]}, "notes_on_the_results": {"remarks": ["HSE06's highest filled and lowest empty levels at Γ, which may be a defect's, lie 5.02, 5.41, 5.60, 5.54 eV apart in the cells. It puts the six levels on each side of the gap 1.13 eV further apart, on average, than r²SCAN does.", "Tauc's line is fitted to the cells' mean r²SCAN spectrum of independent electrons, raised by that much, where α is 30,000 to 200,000 cm⁻¹. α first reaches 10,000 cm⁻¹ at 5.85 eV and 100,000 cm⁻¹ at 6.55 eV.", "The cells' own indices are 1.967, 1.977, 1.983, 1.945, and those cells' mean density is 7.622 g/cm³."]}, "run_times": ["melt and quench on the learned potential PET-MAD-S 1.6 (with VASP's single points, to correct its pressure), 4 runs (96 to 104 atoms): 3,769 to 6,631 s each on 4 vCPUs (AMD EPYC, Intel Xeon).", "r²SCAN+rVV10 relaxation in VASP, 6 runs (96 to 104 atoms): 254 to 632 s each on 16 vCPUs (AMD EPYC, Intel Xeon).", "r²SCAN response to a field in VASP, 4 runs (96 to 104 atoms): 673 to 1,090 s each on 16 vCPUs (AMD EPYC, Intel Xeon).", "r²SCAN+rVV10 force constants in VASP, 4 runs (96 to 104 atoms): 527 to 614 s each on 16 vCPUs (AMD EPYC).", "r²SCAN+rVV10 elastic constants in VASP, 6 runs (96 to 104 atoms): 765 to 1,370 s each on 16 vCPUs (AMD EPYC, Intel Xeon).", "HSE06 levels in VASP, 4 runs (96 to 104 atoms): 129 to 412 s each on 16 vCPUs (AMD EPYC, Intel Xeon).", "r²SCAN optical spectrum in VASP, 4 runs (96 to 104 atoms): 561 to 889 s each on 16 vCPUs (AMD EPYC, Intel Xeon).", "melt and quench on the learned potential PET-MAD-S 1.6, 2 runs (96 to 104 atoms): 3,373 to 3,674 s each on 4 vCPUs (Intel Xeon)."]}